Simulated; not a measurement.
{"formula": "SrCa7Mg5", "space_group": "Imm2", "property": "electric field gradients and quadrupole couplings", "method": {"name": "r²SCAN", "program": "dft", "known_error": "In our tests on 74 crystals, 83 quadrupole couplings of various elements lay typically 10% from the measured ones, and within 25% four times in five, though small ones can be far off."}, "notes": ["The gradients are for atoms at rest. Vzz is the tensor's principal value of largest size. A coupling is the size of eQVzz/h, for the isotope's tabulated quadrupole moment Q (Stone, IAEA, INDC(NDS)-0833, 2021). A site's number counts its element's sites in the structure's order."], "caution": "Some of these results are doubtful; see the notes after them.", "values": {"sites": {"Sr": {"Vzz_1e21_V_per_m2": -2.29, "asymmetry": 0.39, "isotope": "87Sr", "quadrupole_coupling_size_MHz": 16.9, "highest_NQR_line_MHz": 2.78}, "Ca1": {"Vzz_1e21_V_per_m2": 2.15, "asymmetry": 0.22, "isotope": "43Ca", "quadrupole_coupling_size_MHz": 2.12, "highest_NQR_line_MHz": 0.453}, "Ca2": {"Vzz_1e21_V_per_m2": 1.99, "asymmetry": 0.34, "isotope": "43Ca", "quadrupole_coupling_size_MHz": 1.96, "highest_NQR_line_MHz": 0.415}, "Ca3": {"Vzz_1e21_V_per_m2": 1.14, "asymmetry": 0.75, "isotope": "43Ca", "quadrupole_coupling_size_MHz": 1.12, "highest_NQR_line_MHz": 0.226}, "Ca4": {"Vzz_1e21_V_per_m2": -1.37, "asymmetry": 0.04, "isotope": "43Ca", "quadrupole_coupling_size_MHz": 1.36, "highest_NQR_line_MHz": 0.291}, "Ca5": {"Vzz_1e21_V_per_m2": 1.87, "asymmetry": 0.03, "isotope": "43Ca", "quadrupole_coupling_size_MHz": 1.84, "highest_NQR_line_MHz": 0.395}, "Mg1": {"Vzz_1e21_V_per_m2": 0.55, "asymmetry": 0.84, "Vzz_axis": "along c", "isotope": "25Mg", "quadrupole_coupling_size_MHz": 2.64, "highest_NQR_line_MHz": 0.717}, "Mg2": {"Vzz_1e21_V_per_m2": -0.29, "asymmetry": 0.99, "isotope": "25Mg", "quadrupole_coupling_size_MHz": 1.39, "highest_NQR_line_MHz": 0.368}}}, "structure": {"cell": {"a": 6.698, "b": 11.603, "c": 11.855}, "sites": [["Sr", "2a", 0, 0, 0], ["Ca", "2a", 0, 0, 0.3354], ["Ca", "2a", 0, 0, 0.6491], ["Ca", "2b", 0, 0.5, 0.2612], ["Ca", "4d", 0, 0.3031, 0.4944], ["Ca", "4d", 0, 0.3443, 0.9809], ["Mg", "2b", 0, 0.5, 0.7152], ["Mg", "8e", 0.2491, 0.2427, 0.2379]], "relaxed_in": "r²SCAN", "starting_structure": "a calculated one from the Alexandria database"}, "ground_state": {"method": "r²SCAN", "program": "dft", "energy_above_hull_meV_per_atom": 51, "magnetic_order": "none"}, "notes_on_the_results": {"notes": ["At Mg2, a coarser mesh of k-points changes the gradient by 7%.", "At Sr, Ca1, Ca2, Ca3, Ca4 and Ca5, a coarser mesh of k-points may change the gradient by up to a quarter, or by 0.04 × 10²¹ V/m² where it is small.", "Where the asymmetry is near 1, Vzz's sign and axis say little."]}, "run_times": {"this_property": ["r²SCAN single point with electric field gradients, 2 runs (13 atoms): 25 s (180 k-points) and 38 s (500 k-points) on 16 vCPUs (Intel Xeon)."]}}